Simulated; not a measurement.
{"formula": "C12H11I2N2ORh", "space_group": "P-1", "property": "Bader charges", "method": {"name": "r²SCAN+rVV10, with Bader's analysis of the density", "program": "our DFT code", "known_error": "In our tests on over 100 crystals, our DFT code's and VASP's mean charges of an element differed by 0.01 e in the median, and by about 0.3 e at most, in perchlorates, where our DFT code's match a calculation with all the electrons."}, "notes": ["Sites are numbered by element in the order of the structure's list, and are given only where an element's atoms differ by 0.05 e or more.", "A Bader charge is not an oxidation state: in a salt it's usually smaller, and in an alloy it also counts how the atoms share the space.", "Our own script averages the atoms' charges, and gives any maximum of the density on a bond between two like atoms of a non-metal or metalloid to those atoms.", "The values leave out spin–orbit coupling.", "The remaining notes are on the crystal's structure and ground state.", "In a crystal of molecules, the gap in r²SCAN+rVV10 was typically 35 to 45% narrower than by G₀W₀ in our tests.", "With spin–orbit coupling a gap in r²SCAN+rVV10 is usually too narrow, so it needn't be nearer the real one than the gap without."], "values": {"mean_charges_e": {"N": -1.28, "H": 0.08, "Rh": 0.82, "C": 0.24, "O": -1.2, "I": -0.44}, "charges_of_unlike_sites_e": {"H1": 0.11, "H2": 0.03, "H3": 0.11, "H4": 0.11, "H5": 0.01, "H6": 0.11, "H7": 0.11, "H8": 0.03, "H9": 0.1, "H10": 0.09, "H11": 0.09, "C1": 0.49, "C2": -0.01, "C3": 0.51, "C4": -0.02, "C5": 1.1, "C6": 0.53, "C7": -0.18, "C8": -0.01, "C9": 0.0, "C10": 0.54, "C11": -0.01, "C12": -0.01, "I1": -0.37, "I2": -0.51}, "mean_basin_volumes_Å3": {"N": 11.6, "H": 6.4, "Rh": 14.0, "C": 10.5, "O": 19.3, "I": 49.6}}, "structure": {"cell": {"a": 6.939, "b": 8.391, "c": 13.404, "alpha": 73.81, "beta": 82.06, "gamma": 75.06}, "sites": [["N", "2i", 0.1052, 0.2327, 0.1567], ["N", "2i", 0.1628, 0.8031, 0.6845], ["H", "2i", 0.0156, 0.3534, 0.8407], ["H", "2i", 0.1766, 0.0827, 0.4103], ["H", "2i", 0.238, 0.6597, 0.0098], ["H", "2i", 0.2702, 0.3736, 0.7427], ["H", "2i", 0.3595, 0.9081, 0.377], ["H", "2i", 0.3075, 0.1217, 0.0534], ["H", "2i", 0.3193, 0.9631, 0.5807], ["H", "2i", 0.3497, 0.1188, 0.2977], ["H", "2i", 0.4, 0.3899, 0.954], ["H", "2i", 0.4212, 0.2734, 0.4711], ["H", "2i", 0.4491, 0.5733, 0.3894], ["Rh", "2i", 0.051, 0.012, 0.2563], ["C", "2i", 0.0111, 0.3774, 0.1861], ["C", "2i", 0.0599, 0.5318, 0.1351], ["C", "2i", 0.1472, 0.6409, 0.7307], ["C", "2i", 0.202, 0.5388, 0.0514], ["C", "2i", 0.239, 0.8594, 0.199], ["C", "2i", 0.2407, 0.2395, 0.0754], ["C", "2i", 0.2617, 0.0321, 0.3468], ["C", "2i", 0.2914, 0.3909, 0.0202], ["C", "2i", 0.2837, 0.5026, 0.7046], ["C", "2i", 0.3138, 0.8308, 0.6137], ["C", "2i", 0.4402, 0.5322, 0.631], ["C", "2i", 0.4563, 0.6986, 0.5853], ["O", "2i", 0.3556, 0.7632, 0.1632], ["I", "2i", 0.0092, 0.264, 0.5944], ["I", "2i", 0.2472, 0.9962, 0.8646]], "relaxed_in": "r²SCAN+rVV10", "starting_structure": "a measured one from the Crystallography Open Database"}, "ground_state": {"method": "r²SCAN+rVV10", "program": "our DFT code", "energy_above_hull_meV_per_atom": 212, "magnetic_order": "none"}, "notes_on_the_results": {"notes": ["The basins leave out 3% of the cell, where the density is under 0.001 electrons per bohr³."]}, "run_times": {"this_property": ["Our DFT code, r²SCAN+rVV10 single point with Bader charges (58 atoms, 72 k-points): 67 s on 16 vCPUs (Intel Xeon)."]}}